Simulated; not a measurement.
{"formula": "Mn5Fe", "space_group": "C2/m", "property": "a calculation that gave no result", "of": {"calculation": "magnetocrystalline anisotropy", "settings": {"functional": "r2SCAN", "self-consistent": false}}, "method": {"name": "magnetocrystalline anisotropy, for the crystal as relaxed in r²SCAN", "program": "dft"}, "notes": ["The remaining notes are on the crystal's structure and ground state.", "r²SCAN puts the magnetic metals Cr, Fe and Co too low in energy beside many of their compounds, so one that has been made can seem unstable, most of all where that element is among its competing phases.", "r²SCAN can give a metal moments that are too large, or that the real one lacks, and can choose the wrong order.", "r²SCAN's large moments on Mn made several metals' volumes over 5% too large in our tests."], "caution": "The crystal's structure or ground state is in some doubt; see the notes after the results.", "structure": {"cell": {"a": 9.152, "b": 3.191, "c": 5.805, "beta": 108.25}, "sites": [["Mn", "2a", 0, 0, 0], ["Mn", "4i", 0.3353, 0, 0.659], ["Mn", "4i", 0.338, 0, 0.178], ["Fe", "2c", 0, 0, 0.5]], "relaxed_in": "r²SCAN", "starting_structure": "a calculated one from the Alexandria database"}, "ground_state": {"method": "r²SCAN", "program": "dft", "energy_above_hull_meV_per_atom": 24, "magnetic_order": "antiferromagnetic"}, "notes_on_the_results": {"notes": ["The anisotropy is not settled, since the spins' response to spin–orbit coupling comes out unstable. An unstable response may be the method's fault, or the calculated collinear order may be no minimum.", "The remaining notes are on the crystal's structure and ground state.", "The crystal's relaxation moved far from the starting structure.", "The crystal's relaxation began in space group Cm with 6 atoms in the primitive cell, and ended within 0.03 Å of the higher symmetry of space group C2/m."]}, "run_times": {"this_calculation": ["r²SCAN single point with force-theorem magnetic anisotropy, stopped by an error, 3 runs (12 atoms, 280 k-points, spin-polarised): 42 s to 1.8 min each on 16 vCPUs (AMD EPYC), summing to 3.2 min."]}}